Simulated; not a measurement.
{"formula": "Mo3Ge", "space_group": "Pm-3n", "property": "Bader charges", "method": {"name": "r²SCAN, with Bader's analysis of the density", "program": "our DFT code", "known_error": "In our tests on over 100 crystals, our DFT code's and VASP's mean charges of an element differed by 0.01 e in the median, and by about 0.3 e at most, in perchlorates, where our DFT code's match a calculation with all the electrons."}, "notes": ["A Bader charge is not an oxidation state: in a salt it's usually smaller, and in an alloy it also counts how the atoms share the space.", "Our own script averages the atoms' charges, and gives any maximum of the density on a bond between two like atoms of a non-metal or metalloid to those atoms.", "Electrons between the atoms, as in an electride, count as an atom's unless the density has a maximum there."], "structure": {"cell": {"a": 4.934}, "sites": [["Mo", "6c", 0.25, 0, 0.5], ["Ge", "2a", 0, 0, 0]], "relaxed_in": "r²SCAN", "starting_structure": "a calculated one from the Materials Project"}, "values": {"mean_charges_e": {"Mo": 0.21, "Ge": -0.63}, "mean_basin_volumes_Å3": {"Mo": 14.9, "Ge": 15.3}}, "ground_state": {"method": "r²SCAN", "program": "our DFT code", "energy_above_hull_meV_per_atom": 0, "magnetic_order": "none"}, "run_times": {"this_property": ["Our DFT code, r²SCAN single point with Bader charges (8 atoms, 686 k-points): 13 s on 4 vCPUs (AMD EPYC)."]}}